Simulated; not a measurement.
{"formula": "TaMoO4", "space_group": "Cmmm", "property": "surface energy and band edges", "of": {"face": "(0 1 0)", "termination": "O, with TaMoO2 at 1.27 Å beneath it as cut"}, "method": {"name": "r²SCAN+U (U = 2.7 eV on Mo) on a slab, with HSE06 for the band edges that are marked so", "program": "dft", "known_error": "Magnets with a gap are untested, and on ten faces of other crystals ionisation energies were on average 0.8 eV too low in r²SCAN and 0.4 eV off in HSE06, and up to 1.7 and 1.1 too low. No slab in those tests had a U."}, "notes": ["The slab was started in the crystal's magnetic order, and no other was tried at the face.", "The moments are sizes, for each element's outermost atoms, however deep those lie. Each is within a sphere whose radius is about 0.4 of its atom's shortest bond, so a change in that bond at the face changes the value by that alone.", "The cut breaks 9.5 Mo–O (2.14 Å) bonds per nm², for the two new faces together.", "With a U, the d or f electrons at a face may have several states, and no other was sought.", "The slab is bare and stoichiometric. A learned potential (PET-OMat) chose its cut and starting positions, from which r²SCAN+U relaxed it, with its middle held. A reconstruction may have been missed.", "The values leave out spin–orbit coupling.", "The remaining notes are on the crystal's structure and ground state.", "The gap in r²SCAN+U may be too narrow, but a U on Mo or W can also open a gap in a crystal that is really a metal.", "r²SCAN+U can choose the wrong magnetic order, or give one to a crystal that really has none."], "caution": "The crystal's structure or ground state is in some doubt; see the notes after the results.", "structure": {"cell": {"a": 6.749, "b": 6.831, "c": 3.122}, "sites": [["Ta", "2a", 0, 0, 0], ["Mo", "2c", 0.5, 0, 0.5], ["O", "4g", 0.2895, 0, 0], ["O", "4j", 0, 0.1863, 0.5]], "relaxed_in": "r²SCAN+U (U = 2.7 eV on Mo)", "starting_structure": "a calculated one from the Alexandria database", "slab": {"atoms": 72, "thickness_A": 20.5, "surface_cell": {"a": 6.24, "b": 6.75, "gamma": 90.0}}}, "values": {"surface_energy_J_per_m2": 0.91, "ionisation_energy_eV": 5.55, "electron_affinity_eV": 4.23, "ionisation_energy_hse06_eV": 5.36, "electron_affinity_hse06_eV": 3.97, "gap_at_face_eV": 1.32, "tensile_surface_stress_averaged_over_directions_N_per_m": 0.6, "outer_atoms_move_out_from_slab_middle_A": {"O": -0.03}, "moment_within_spheres_of_topmost_atoms_μB": {"Mo": 1.64}, "their_moment_within_spheres_in_the_crystal_μB": {"Mo": 1.72}}, "ground_state": {"method": "r²SCAN+U", "program": "dft", "energy_above_hull_meV_per_atom": 30, "magnetic_order": "antiferromagnetic"}, "notes_on_the_results": {"notes": ["The remaining notes are on the crystal's structure and ground state.", "The crystal lies 30 meV per atom above another structure of this formula, one from our own calculations in space group P-42_1m.", "A U works against bonds between atoms of Mo or W, and favours moments in their place: in our tests with r²SCAN, it removed the pairs of MoO₂'s measured structure, and took the real La₂Mo₂O₇ from 9 to 67 meV per atom above the hull. Here such atoms have moments and lie near enough to bond, so those moments, the structure and any gap may be false, and the crystal may seem more stable than it is."]}, "run_times": {"this_property": ["The learned potential PET-OMat, first guess at the structure, which DFT may not use (12 atoms): 8 s on 4 vCPUs (Intel Xeon).", "The learned potential PET-OMat, screening and relaxations of candidate slabs, 3 runs (at most 96 atoms): from 82 s (1 face) to 11 min (13 faces) on 16 vCPUs (AMD EPYC), summing to 14 min.", "r²SCAN+U relaxation in a fixed cell, 7 runs (spin-polarised, cell with vacuum): from 31 s (48 atoms, 9 k-points, 5 steps) to 4.5 min (72 atoms, 36 k-points, 8 steps) on 16 vCPUs (AMD EPYC), summing to 13 min.", "r²SCAN+U single point, 9 runs (spin-polarised): from 22 s (48 atoms, 6 k-points, cell with vacuum) to 3.2 min (72 atoms, 72 k-points, cell with vacuum) on 16 vCPUs (AMD EPYC), summing to 8.7 min.", "r²SCAN+U single point, 3 runs (spin-polarised): from 10 s (12 atoms, 96 k-points) to 38 s (48 atoms, 4 k-points, cell with vacuum) on 4 vCPUs (AMD EPYC), summing to 62 s.", "r²SCAN+U single point with band energies, 2 runs (72 atoms, spin-polarised, cell with vacuum): 77 s (12 k-points, bands at 16 k-points) and 1.7 min (10 k-points, bands at 22 k-points) on 16 vCPUs (AMD EPYC).", "r²SCAN+U single point with band energies (12 atoms, 54 k-points, bands at 1 k-point, spin-polarised): 6 s on 4 vCPUs (AMD EPYC).", "HSE06 single point with band energies (12 atoms, 54 k-points, bands at 7 k-points, spin-polarised): 28 s on 16 vCPUs (AMD EPYC).", "PBEsol+U single point (12 atoms, 3×3×3 k-mesh, spin-polarised): 4 s on 4 vCPUs (AMD EPYC).", "HSE06 single point, 4 runs (spin-polarised): from 41 s (12 atoms, 54 k-points) to 80 min (48 atoms, 12 k-points, cell with vacuum) on 16 vCPUs (AMD EPYC), summing to 2.2 h.", "Together these used 46 vCPU-hours.", "These runs were for 3 cuts of its faces together."]}}